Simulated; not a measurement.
{"formula": "Cs3Bi2", "space_group": "C2/c", "property": "Raman spectrum", "method": {"name": "harmonic modes at Γ, from force constants by displacements in r²SCAN+rVV10", "program": "The DFT code, with our own scripts for the modes and their symmetries", "known_error": "In our tests on 8 metals, half of 23 measured Raman lines were met within 2.1%, but three were 13 to 15% off."}, "notes": ["Only a few kinds of bond are examined in naming a mode's motion, so it may also stretch others.", "The lines' areas aren't calculated.", "Scattering by magnons is left out.", "The k-points can move a metal's low modes far: in our tests a denser mesh raised one by half in one metal, and made a large imaginary one real in another.", "The vibrations are calculated without spin–orbit coupling, which can shift them with such heavy atoms."], "caution": "Some of these results are doubtful; see the notes after them.", "structure": {"cell": {"a": 10.02, "b": 10.197, "c": 10.182, "beta": 103.39}, "sites": [["Cs", "4e", 0, 0.1606, 0.25], ["Cs", "8f", 0.2155, 0.4503, 0.9889], ["Bi", "8f", 0.0963, 0.221, 0.6605]], "relaxed_in": "r²SCAN+rVV10", "starting_structure": "a measured one from the Crystallography Open Database"}, "values": {"lines_allowed_by_symmetry": 15, "strongest_line_cm-1": null, "strongest_line_percent_of_area": null, "strongest_line_efficiency_1e-9_per_cm_per_sr": null, "total_efficiency_1e-9_per_cm_per_sr": null, "lines": [{"frequency_cm-1": 27, "symmetry": "Bg", "kinetic_energy_and_motion": "Bi 83%, Cs 17%; shifts Bi₂ groups"}, {"frequency_cm-1": 28, "symmetry": "Bg", "kinetic_energy_and_motion": "Bi 67%, Cs 33%; turns Bi₂ groups"}, {"frequency_cm-1": 29, "symmetry": "Ag", "kinetic_energy_and_motion": "Bi 66%, Cs 34%; shifts Bi₂ groups"}, {"frequency_cm-1": 35, "symmetry": "Ag", "kinetic_energy_and_motion": "Cs 74%, Bi 26%"}, {"frequency_cm-1": 40, "symmetry": "Bg", "kinetic_energy_and_motion": "Cs 68%, Bi 32%"}, {"frequency_cm-1": 43, "symmetry": "Bg", "kinetic_energy_and_motion": "Cs 74%, Bi 26%"}, {"frequency_cm-1": 44, "symmetry": "Ag", "kinetic_energy_and_motion": "Bi 75%, Cs 25%; turns Bi₂ groups"}, {"frequency_cm-1": 46, "symmetry": "Ag", "kinetic_energy_and_motion": "Cs 94%"}, {"frequency_cm-1": 46, "symmetry": "Bg", "kinetic_energy_and_motion": "Cs 75%, Bi 25%"}, {"frequency_cm-1": 56, "symmetry": "Bg", "kinetic_energy_and_motion": "Cs 75%, Bi 25%"}, {"frequency_cm-1": 56, "symmetry": "Ag", "kinetic_energy_and_motion": "Cs 90%"}, {"frequency_cm-1": 60, "symmetry": "Bg", "kinetic_energy_and_motion": "Cs 77%, Bi 23%"}, {"frequency_cm-1": 70, "symmetry": "Ag", "kinetic_energy_and_motion": "Cs 81%, Bi 19%"}, {"frequency_cm-1": 73, "symmetry": "Bg", "kinetic_energy_and_motion": "Cs 81%, Bi 19%"}, {"frequency_cm-1": 128, "symmetry": "Ag", "kinetic_energy_and_motion": "Bi 99%; stretches Bi–Bi"}], "optical_modes_by_where_symmetry_allows_them": {"Raman": "7Ag + 8Bg", "infrared": "6Au + 6Bu"}}, "ground_state": {"method": "r²SCAN+rVV10", "program": "dft", "energy_above_hull_meV_per_atom": 22, "magnetic_order": "ferromagnetic", "kind_of_order_is_decided_in_this_method": false}, "notes_on_the_results": {"notes": ["In r²SCAN+rVV10 the crystal has no gap, so any laser would be in resonance.", "A separate calculation of its harmonic spectrum, by frozen waves, found no imaginary mode at its own wavevectors.", "The remaining notes are on the crystal's structure and ground state.", "The magnetic order is undecided, since a rougher run with opposed spins, which are slight within the atomic spheres, ended near or below parallel spins and wasn't followed up. DFT often gives a metal weak moments that the real one lacks, so this one's may not be real.", "The moments vanish in a run with spin–orbit coupling, so the magnetic order that is given may exist only without it."]}, "run_times": {"this_property": ["r²SCAN+rVV10 finite-difference Γ-point phonons with their ground state (10 atoms, 180 k-points, spin-polarised): 58 min on 16 vCPUs (Intel Xeon)."]}}